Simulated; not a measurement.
{"formula": "Ba2RhO4", "space_group": "I4_1/acd", "property": "magnetic moments under pressure", "method": {"name": "r²SCAN, from cells of slightly less and more volume with the shape and atoms relaxed, at 0 K", "program": "dft", "known_error": "In our tests of r²SCAN on three strongly magnetic metals, the net moment's fall with pressure was within 12% of the measured one in two of them, but three times too small in YFe₂, and in 29 crystals whose d ln m/d ln V was 1 or more, another meta-GGA found no magnetic order in half, and typically differed by a factor of two in the rest."}, "notes": ["The remaining notes are on the crystal's structure and ground state.", "Without a U, r²SCAN can turn an insulating oxide or halide with moments into a metal.", "r²SCAN can give a metal moments that are too large, or that the real one lacks, and can choose the wrong order."], "caution": "Some of these results are doubtful; see the notes after them.", "values": {"log_moment_slope_with_log_volume": null, "hydrostatic_bulk_modulus_GPa": 112}, "structure": {"origin_choice": 2, "cell": {"a": 5.66, "c": 26.705}, "sites": [["Ba", "16d", 0, 0.25, 0.0527], ["Rh", "8a", 0, 0.25, 0.375], ["O", "16d", 0, 0.25, 0.2983], ["O", "16f", 0.2351, 0.4851, 0.125]], "relaxed_in": "r²SCAN", "starting_structure": "a calculated one from the Alexandria database"}, "ground_state": {"method": "r²SCAN", "program": "dft", "energy_above_hull_meV_per_atom": 10, "magnetic_order": "ferromagnetic", "kind_of_order_is_decided_in_this_method": false}, "notes_on_the_results": {"notes": ["With 2% less and more volume (steps of 0.02 in ln V), and the shape and atoms relaxed, in the same magnetic order, the pressure changes by +2.40 and −2.07 GPa, which is a bulk modulus of 112 GPa. Each 1% of volume changes a by 0.25% and c by 0.51%.", "The integral of the spin density's size, which is 0.15 μB per atom, changes by +11.48% when squeezed and by +0.04% when stretched. Those make no single slope, as where the spin state changes. The squeezed side alone gives a d ln m/d ln V of −5.74 and the stretched side 0.02, and neither counts as a result.", "The remaining notes are on the crystal's structure and ground state.", "The magnetic order is undecided, since the lowest states are too close to rank with confidence.", "The Rh ions lie on a symmetry axis and, by a rough count from the net moment, may have their d level partly filled. Uniform strains that split it led to no clearly lower state, but no run started from a Jahn–Teller distortion that alternates from ion to ion. So r²SCAN could have missed a gap that needs such a distortion, or an order of the orbitals or charges.", "The ground state leaves out spin–orbit coupling, which is strong on Rh, and can change or remove the moments, and with them the order and any gap."]}, "run_times": {"this_property": ["r²SCAN relaxation in a fixed cell, 7 runs (28 atoms, 243 k-points, spin-polarised): from 29 s (2 steps) to 3.8 min (9 steps) on 16 vCPUs, summing to 13 min."]}}